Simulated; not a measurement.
{"formula": "HfFeIrAl", "space_group": "F-43m", "property": "electronic permittivity and Born charges", "method": {"name": "HSE06 perturbation theory, with the ions held, on the structure from r²SCAN", "program": "dft", "known_error": "In our tests of HSE06 on 19 crystals without moments, the electronic permittivity was typically 2% from the measured one, and at worst 35% too low."}, "notes": ["The indices and the reflectance, at normal incidence, hold well below the gap and above the vibrations, and the polarisability is by Clausius and Mossotti's relation.", "The structure's stability wasn't tested in HSE06.", "The values leave out spin–orbit coupling.", "The remaining notes are on the crystal's structure and ground state.", "r²SCAN puts the magnetic metals Cr, Fe and Co too low in energy beside many of their compounds, so one that has been made can seem unstable, most of all where that element is among its competing phases.", "In an intermetallic compound, boride, carbide or silicide of a transition metal, the gap in r²SCAN can be too wide as well as too narrow."], "caution": "Some of these results are doubtful; see the notes after them.", "structure": {"cell": {"a": 6.146}, "sites": [["Hf", "4a", 0, 0, 0], ["Fe", "4c", 0.25, 0.25, 0.25], ["Ir", "4d", 0.75, 0.75, 0.75], ["Al", "4b", 0.5, 0.5, 0.5]], "relaxed_in": "r²SCAN", "starting_structure": "a calculated one from the Open Quantum Materials Database"}, "values": {"electronic_permittivity": 18.5, "refractive_index": 4.31, "principal_refractive_indices": [4.305, 4.305, 4.305], "birefringence": 0.0, "reflectance_below_the_gap": 0.388, "electronic_polarisability_Å3_per_formula_unit": 11.8, "electronic_permittivity_tensor": [[18.5, 0, 0], [0, 18.5, 0], [0, 0, 18.5]], "born_charges_e": [{"site": "Hf", "mean": 4.59}, {"site": "Fe", "mean": -2.51}, {"site": "Ir", "mean": -4.97}, {"site": "Al", "mean": 2.88}]}, "ground_state": {"method": "r²SCAN", "program": "dft", "energy_above_hull_meV_per_atom": 50, "magnetic_order": "none"}, "notes_on_the_results": {"notes": ["Where the gap without exact exchange is narrow or closed, as it is here, HSE06's electronic permittivity can be far off."]}, "run_times": {"this_property": ["HSE06 single point (4 atoms, 5×5×5 k-mesh): 8 s on 16 vCPUs (AMD EPYC).", "HSE06 DFPT permittivity and Born charges with their ground state (4 atoms, 5×5×5 k-mesh, 8×8×8 k-mesh for the field's response in a reduced basis, 10×10×10 k-mesh for the sum of the electric susceptibility, 3×3×3 k-mesh for the exact exchange in that response): 1.7 min on 16 vCPUs (AMD EPYC).", "Together these used 30 vCPU-minutes."]}}